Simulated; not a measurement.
{"formula": "Ir4GeSi3", "space_group": "Pm", "property": "electric field gradients and quadrupole couplings", "method": {"name": "r²SCAN", "program": "dft", "known_error": "These runs use's own PAW data, which differ from the ground state's."}, "notes": ["The gradients are for atoms at rest. Vzz is the tensor's principal value of largest size. A coupling is the size of eQVzz/h, for the isotope's tabulated quadrupole moment Q (Stone, IAEA, INDC(NDS)-0833, 2021). A site's number counts its element's sites in the structure's order.", "Spin–orbit coupling is left out, which can move the gradients at and beside Ir. In our tests it moved some heavy elements' by next to nothing, and Bi's in Bi₂Se₃ by over half."], "caution": "Some of these results are doubtful; see the notes after them.", "structure": {"cell": {"a": 5.542, "b": 3.358, "c": 6.247, "beta": 89.9}, "sites": [["Ir", "1a", 0, 0, 0], ["Ir", "1a", 0.4963, 0, 0.0842], ["Ir", "1b", 0.0036, 0.5, 0.6007], ["Ir", "1b", 0.4947, 0.5, 0.5063], ["Ge", "1a", 0.8142, 0, 0.3663], ["Si", "1a", 0.3173, 0, 0.7292], ["Si", "1b", 0.1852, 0.5, 0.2271], ["Si", "1b", 0.6801, 0.5, 0.8635]], "relaxed_in": "r²SCAN", "starting_structure": "a calculated one from the Open Quantum Materials Database"}, "values": {"sites": {"Ir1": {"Vzz_1e21_V_per_m2": 24.4, "asymmetry": 0.13, "Vzz_axis": "along b", "isotope": "191Ir", "quadrupole_coupling_size_MHz": 481, "highest_NQR_line_MHz": 241}, "Ir2": {"Vzz_1e21_V_per_m2": 25.1, "asymmetry": 0.15, "Vzz_axis": "along b", "isotope": "191Ir", "quadrupole_coupling_size_MHz": 495, "highest_NQR_line_MHz": 249}, "Ir3": {"Vzz_1e21_V_per_m2": 25.9, "asymmetry": 0.29, "Vzz_axis": "along b", "isotope": "191Ir", "quadrupole_coupling_size_MHz": 512, "highest_NQR_line_MHz": 259}, "Ir4": {"Vzz_1e21_V_per_m2": 24.4, "asymmetry": 0.02, "Vzz_axis": "along b", "isotope": "191Ir", "quadrupole_coupling_size_MHz": 481, "highest_NQR_line_MHz": 240}, "Ge": {"Vzz_1e21_V_per_m2": -8.39, "asymmetry": 0.11, "isotope": "73Ge", "quadrupole_coupling_size_MHz": 39.8, "highest_NQR_line_MHz": 6.62}, "Si1": {"Vzz_1e21_V_per_m2": -3.2, "asymmetry": 0.08}, "Si2": {"Vzz_1e21_V_per_m2": -3.6, "asymmetry": 0.13}, "Si3": {"Vzz_1e21_V_per_m2": -3.67, "asymmetry": 0.07}}}, "ground_state": {"method": "r²SCAN", "program": "dft", "energy_above_hull_meV_per_atom": 20, "magnetic_order": "none"}, "notes_on_the_results": {"notes": ["By Löwdin's projections in the DFT code, Ir1's d orbitals hold 8.11 electrons, and dxy + dx²−y² − (dxz + dyz)/2 − dz² is −0.07, with z along the axis of Vzz; Ir2's d orbitals hold 8.12 electrons, and dxy + dx²−y² − (dxz + dyz)/2 − dz² is −0.08, with z along the axis of Vzz; Ir3's d orbitals hold 8.10 electrons, and dxy + dx²−y² − (dxz + dyz)/2 − dz² is −0.06, with z along the axis of Vzz. These counts move charge from anions to cations, so they compare only between sites with like neighbours, and to about 0.03 electron. A positive imbalance makes Vzz more positive, but uneven p orbitals, which aren't counted, often outweigh it.", "The gradient at Ir1, Ir2, Ir3 and Ir4 is less sure than the known error says.", "At Ge, Si1, Si2 and Si3, a coarser mesh of k-points may change the gradient by up to a quarter, or by 0.04 × 10²¹ V/m² where it is small."]}, "run_times": {"this_property": ["r²SCAN single point with electric field gradients (8 atoms, 3,366 k-points): 63 s on 16 vCPUs (Intel Xeon).", "r²SCAN single point with electric field gradients on a coarser k-mesh as a check (8 atoms, 1,568 k-points): 87 s on 4 vCPUs (Intel Xeon).", "r²SCAN single point (8 atoms, 756 k-points): 22 s on 16 vCPUs (AMD EPYC).", "Together these used 28 vCPU-minutes."]}}